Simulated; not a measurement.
{"series": "Ions by the loss of Me from MMe2(SiMe3), in the gas", "what_changes": "the central atom, M", "about": "These values are gathered from the members' own records, and the series may have further members that aren't given here. A pair of members is compared in the methods that have both. The methods disagree on it if two put it in opposite orders, each by more than any stated margin, and it's otherwise too close to tell if one is within that margin. Signs are counted likewise. A percentage is null where the mean size is within the margin. Agreement between methods doesn't show that they're right.", "quantities": [{"quantity": "the threshold at 0 K of dissociative attachment, with the electron on what is lost, in eV", "methods_and_checks": ["A threshold is the least energy that an electron has to bring for the parts at rest, with no barrier or resonance calculated, and a negative one means that the step gives out energy. Single points in PySCF, in a triple-zeta basis with diffuse functions (quadruple zeta for CCSD(T)), on ωB97X-D3(BJ) structures, with a shared spin–orbit shift and, unless the value is vertical, zero-point energy. A member may never have been made. Each ion has the lowest form that any start reached. Other isomers weren't searched for, and may lie lower. Thresholds of attachment aren't checked against measurements."], "members": [{"member": "e⁻ + BMe2(SiMe3) → BMe(SiMe3) + CH3⁻", "ωB97M-V": 4.24, "PBE0-D3(BJ)": 4.21, "r²SCAN-D4": 4.04, "B2GP-PLYP-D3(BJ)": 4.2, "CCSD(T)": 4.16}, {"member": "e⁻ + AlMe2(SiMe3) → AlMe(SiMe3) + CH3⁻", "ωB97M-V": 3.45, "PBE0-D3(BJ)": 3.34, "r²SCAN-D4": 3.27, "B2GP-PLYP-D3(BJ)": 3.38, "CCSD(T)": 3.37}, {"member": "e⁻ + GaMe2(SiMe3) → GaMe(SiMe3) + CH3⁻", "ωB97M-V": 3.07, "PBE0-D3(BJ)": 3.08, "r²SCAN-D4": 2.99, "B2GP-PLYP-D3(BJ)": 3.1, "CCSD(T)": 3.09}, {"member": "e⁻ + InMe2(SiMe3) → InMe(SiMe3) + CH3⁻", "ωB97M-V": 2.64, "PBE0-D3(BJ)": 2.62, "r²SCAN-D4": 2.51, "B2GP-PLYP-D3(BJ)": 2.62, "CCSD(T)": 2.61}, {"member": "e⁻ + SiMe2(SiMe3) → SiMe(SiMe3) + CH3⁻", "ωB97M-V": 2.79, "PBE0-D3(BJ)": 3.15, "r²SCAN-D4": 3.17, "B2GP-PLYP-D3(BJ)": 2.98, "CCSD(T)": 2.83}, {"member": "e⁻ + PMe2(SiMe3) → PMe(SiMe3) + CH3⁻", "ωB97M-V": 3.03, "PBE0-D3(BJ)": 3.04, "r²SCAN-D4": 2.89, "B2GP-PLYP-D3(BJ)": 3.01, "CCSD(T)": 2.98}, {"member": "e⁻ + AsMe2(SiMe3) → AsMe(SiMe3) + CH3⁻", "ωB97M-V": 2.62, "PBE0-D3(BJ)": 2.7, "r²SCAN-D4": 2.58, "B2GP-PLYP-D3(BJ)": 2.66, "CCSD(T)": 2.62}], "agreement": {"margin": 0.05, "all methods": {"on_each_member's_sign": {"agree": 7, "disagree": 0}, "on_each_pair's_order": {"agree": 17, "disagree": 2, "too_close_to_tell": 2}}, "PBE0-D3(BJ) against ωB97M-V": {"on_each_member's_sign": {"agree": 7, "disagree": 0}, "on_each_pair's_order": {"agree": 17, "disagree": 2, "too_close_to_tell": 2}, "mean_difference": 0.0429, "mean_absolute_difference_as_percent_of_the_mean_size": 2.8, "mean_absolute_difference_in_changes_between_members_as_percent_of_their_mean_size": 24.6}, "r²SCAN-D4 against ωB97M-V": {"on_each_member's_sign": {"agree": 7, "disagree": 0}, "on_each_pair's_order": {"agree": 17, "disagree": 2, "too_close_to_tell": 2}, "mean_difference": -0.0557, "mean_absolute_difference_as_percent_of_the_mean_size": 5.3, "mean_absolute_difference_in_changes_between_members_as_percent_of_their_mean_size": 30.8}, "B2GP-PLYP-D3(BJ) against ωB97M-V": {"on_each_member's_sign": {"agree": 7, "disagree": 0}, "on_each_pair's_order": {"agree": 18, "disagree": 0, "too_close_to_tell": 3}, "mean_difference": 0.0157, "mean_absolute_difference_as_percent_of_the_mean_size": 1.9, "mean_absolute_difference_in_changes_between_members_as_percent_of_their_mean_size": 14.6}, "CCSD(T) against ωB97M-V": {"on_each_member's_sign": {"agree": 7, "disagree": 0}, "on_each_pair's_order": {"agree": 19, "disagree": 0, "too_close_to_tell": 2}, "mean_difference": -0.0257, "mean_absolute_difference_as_percent_of_the_mean_size": 1.4, "mean_absolute_difference_in_changes_between_members_as_percent_of_their_mean_size": 9.0}}}, {"quantity": "the threshold at 0 K of dissociative ionisation, in eV", "methods_and_checks": ["A threshold is the least energy that an electron has to bring for the parts at rest, with no barrier or resonance calculated, and a negative one means that the step gives out energy. Single points in PySCF, in a triple-zeta basis with diffuse functions (quadruple zeta for CCSD(T)), on ωB97X-D3(BJ) structures, with a shared spin–orbit shift and, unless the value is vertical, zero-point energy. A member may never have been made. Each ion has the lowest form that any start reached. Other isomers weren't searched for, and may lie lower. The check that follows covers only the members that are marked as within it. On 16 measured thresholds of dissociative ionisation (of halomethanes, three hydrides and three carbonyls), ωB97M-V is off by a mean of 0.25 eV (2.1%), which passes the limit of 3% that was set beforehand, as do its trends."], "members": [{"member": "e⁻ + BMe2(SiMe3) → BMe(SiMe3)⁺ + CH3 + 2 e⁻", "ωB97M-V": 10.13, "PBE0-D3(BJ)": 10.15, "r²SCAN-D4": 9.97, "B2GP-PLYP-D3(BJ)": 10.08, "CCSD(T)": 10.2}, {"member": "e⁻ + AlMe2(SiMe3) → AlMe(SiMe3)⁺ + CH3 + 2 e⁻", "ωB97M-V": 9.02, "PBE0-D3(BJ)": 8.97, "r²SCAN-D4": 8.91, "B2GP-PLYP-D3(BJ)": 8.95, "CCSD(T)": 9.13}, {"member": "e⁻ + GaMe2(SiMe3) → GaMe(SiMe3)⁺ + CH3 + 2 e⁻", "ωB97M-V": 8.53, "PBE0-D3(BJ)": 8.45, "r²SCAN-D4": 8.41, "B2GP-PLYP-D3(BJ)": 8.47, "CCSD(T)": 8.65}, {"member": "e⁻ + InMe2(SiMe3) → InMe(SiMe3)⁺ + CH3 + 2 e⁻", "ωB97M-V": 8.04, "PBE0-D3(BJ)": 7.9, "r²SCAN-D4": 7.81, "B2GP-PLYP-D3(BJ)": 7.88, "CCSD(T)": 8.07}, {"member": "e⁻ + SiMe2(SiMe3) → SiMe(SiMe3)⁺ + CH3 + 2 e⁻", "ωB97M-V": 9.82, "PBE0-D3(BJ)": 9.89, "r²SCAN-D4": 9.79, "B2GP-PLYP-D3(BJ)": 9.83, "CCSD(T)": 9.99}, {"member": "e⁻ + PMe2(SiMe3) → PMe(SiMe3)⁺ (rearranged) + CH3 + 2 e⁻", "note": "PMe(SiMe3)⁺ has 1 new P–C contact at a bonding distance (1.93 Å). So this value isn't comparable with an intact ion's.", "ωB97M-V": 9.96, "PBE0-D3(BJ)": 9.92, "r²SCAN-D4": 9.79, "B2GP-PLYP-D3(BJ)": 9.97, "CCSD(T)": 10.1}, {"member": "e⁻ + AsMe2(SiMe3) → AsMe(SiMe3)⁺ (rearranged) + CH3 + 2 e⁻", "note": "AsMe(SiMe3)⁺ has 1 new As–C contact at a bonding distance (2.08 Å). So this value isn't comparable with an intact ion's.", "ωB97M-V": 9.85, "PBE0-D3(BJ)": 9.78, "r²SCAN-D4": 9.65, "B2GP-PLYP-D3(BJ)": 9.84, "CCSD(T)": 9.98}], "agreement": {"margin": 0.05, "all methods": {"on_each_member's_sign": {"agree": 7, "disagree": 0}, "on_each_pair's_order": {"agree": 19, "disagree": 0, "too_close_to_tell": 2}}, "PBE0-D3(BJ) against ωB97M-V": {"on_each_member's_sign": {"agree": 7, "disagree": 0}, "on_each_pair's_order": {"agree": 19, "disagree": 0, "too_close_to_tell": 2}, "mean_difference": -0.0414, "mean_absolute_difference_as_percent_of_the_mean_size": 0.7, "mean_absolute_difference_in_changes_between_members_as_percent_of_their_mean_size": 8.6}, "r²SCAN-D4 against ωB97M-V": {"on_each_member's_sign": {"agree": 7, "disagree": 0}, "on_each_pair's_order": {"agree": 19, "disagree": 0, "too_close_to_tell": 2}, "mean_difference": -0.146, "mean_absolute_difference_as_percent_of_the_mean_size": 1.6, "mean_absolute_difference_in_changes_between_members_as_percent_of_their_mean_size": 8.3}, "B2GP-PLYP-D3(BJ) against ωB97M-V": {"on_each_member's_sign": {"agree": 7, "disagree": 0}, "on_each_pair's_order": {"agree": 20, "disagree": 0, "too_close_to_tell": 1}, "mean_difference": -0.0471, "mean_absolute_difference_as_percent_of_the_mean_size": 0.6, "mean_absolute_difference_in_changes_between_members_as_percent_of_their_mean_size": 7.2}, "CCSD(T) against ωB97M-V": {"on_each_member's_sign": {"agree": 7, "disagree": 0}, "on_each_pair's_order": {"agree": 20, "disagree": 0, "too_close_to_tell": 1}, "mean_difference": 0.11, "mean_absolute_difference_as_percent_of_the_mean_size": 1.2, "mean_absolute_difference_in_changes_between_members_as_percent_of_their_mean_size": 5.8}}}, {"quantity": "the threshold at 0 K of dissociative attachment, with the electron on what remains, in eV", "methods_and_checks": ["A threshold is the least energy that an electron has to bring for the parts at rest, with no barrier or resonance calculated, and a negative one means that the step gives out energy. Single points in PySCF, in a triple-zeta basis with diffuse functions (quadruple zeta for CCSD(T)), on ωB97X-D3(BJ) structures, with a shared spin–orbit shift and, unless the value is vertical, zero-point energy. A member may never have been made. Each ion has the lowest form that any start reached. Other isomers weren't searched for, and may lie lower. Thresholds of attachment aren't checked against measurements."], "members": [{"member": "e⁻ + BMe2(SiMe3) → BMe(SiMe3)⁻ + CH3", "ωB97M-V": 3.93, "PBE0-D3(BJ)": 3.68, "r²SCAN-D4": 3.37, "B2GP-PLYP-D3(BJ)": 3.84, "CCSD(T)": 3.77}, {"member": "e⁻ + AlMe2(SiMe3) → AlMe(SiMe3)⁻ + CH3", "ωB97M-V": 2.37, "PBE0-D3(BJ)": 2.32, "r²SCAN-D4": 2.24, "B2GP-PLYP-D3(BJ)": 2.35, "CCSD(T)": 2.24}, {"member": "e⁻ + GaMe2(SiMe3) → GaMe(SiMe3)⁻ + CH3", "ωB97M-V": 2.02, "PBE0-D3(BJ)": 2.02, "r²SCAN-D4": 1.88, "B2GP-PLYP-D3(BJ)": 2.02, "CCSD(T)": 1.96}, {"member": "e⁻ + InMe2(SiMe3) → InMe(SiMe3)⁻ + CH3", "ωB97M-V": 1.39, "PBE0-D3(BJ)": 1.34, "r²SCAN-D4": 1.16, "B2GP-PLYP-D3(BJ)": 1.29, "CCSD(T)": 1.26}, {"member": "e⁻ + SiMe2(SiMe3) → SiMe(SiMe3)⁻ + CH3", "ωB97M-V": 1.8, "PBE0-D3(BJ)": 1.85, "r²SCAN-D4": 1.68, "B2GP-PLYP-D3(BJ)": 1.82, "CCSD(T)": 1.71}, {"member": "e⁻ + PMe2(SiMe3) → PMe(SiMe3)⁻ + CH3", "ωB97M-V": 1.73, "PBE0-D3(BJ)": 1.74, "r²SCAN-D4": 1.53, "B2GP-PLYP-D3(BJ)": 1.68, "CCSD(T)": 1.62}, {"member": "e⁻ + AsMe2(SiMe3) → AsMe(SiMe3)⁻ + CH3", "ωB97M-V": 1.4, "PBE0-D3(BJ)": 1.43, "r²SCAN-D4": 1.22, "B2GP-PLYP-D3(BJ)": 1.37, "CCSD(T)": 1.3}], "agreement": {"margin": 0.05, "all methods": {"on_each_member's_sign": {"agree": 7, "disagree": 0}, "on_each_pair's_order": {"agree": 20, "disagree": 0, "too_close_to_tell": 1}}, "PBE0-D3(BJ) against ωB97M-V": {"on_each_member's_sign": {"agree": 7, "disagree": 0}, "on_each_pair's_order": {"agree": 20, "disagree": 0, "too_close_to_tell": 1}, "mean_difference": -0.0371, "mean_absolute_difference_as_percent_of_the_mean_size": 3.0, "mean_absolute_difference_in_changes_between_members_as_percent_of_their_mean_size": 11.4}, "r²SCAN-D4 against ωB97M-V": {"on_each_member's_sign": {"agree": 7, "disagree": 0}, "on_each_pair's_order": {"agree": 20, "disagree": 0, "too_close_to_tell": 1}, "mean_difference": -0.223, "mean_absolute_difference_as_percent_of_the_mean_size": 10.7, "mean_absolute_difference_in_changes_between_members_as_percent_of_their_mean_size": 16.0}, "B2GP-PLYP-D3(BJ) against ωB97M-V": {"on_each_member's_sign": {"agree": 7, "disagree": 0}, "on_each_pair's_order": {"agree": 20, "disagree": 0, "too_close_to_tell": 1}, "mean_difference": -0.0386, "mean_absolute_difference_as_percent_of_the_mean_size": 2.1, "mean_absolute_difference_in_changes_between_members_as_percent_of_their_mean_size": 5.8}, "CCSD(T) against ωB97M-V": {"on_each_member's_sign": {"agree": 7, "disagree": 0}, "on_each_pair's_order": {"agree": 20, "disagree": 0, "too_close_to_tell": 1}, "mean_difference": -0.111, "mean_absolute_difference_as_percent_of_the_mean_size": 5.3, "mean_absolute_difference_in_changes_between_members_as_percent_of_their_mean_size": 4.2}}}]}